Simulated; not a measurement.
{"formula": "CdZnS2", "space_group": "Pna2_1", "property": "point defect", "of": {"defect": "In on Cd's site"}, "method": {"name": "DD-RSH-CAM supercell at one k-point, with the atoms held where r²SCAN left them after a search in PBEsol, and corrected for its size", "program": "VASP 6.6.1, with our DFT code for the band gap and the permittivities, and pydefect 0.10.1 for the correction", "known_error": "Seventeen donors' levels were 0.19 eV from measured ones on average, but the six deeper than 0.1 eV were 0.4 off and the worst 1.7."}, "notes": ["Charges from +1 to −1 were calculated, in a supercell of 48 atoms whose images lie 9.5 Å apart. There, at one mean-value k-point, away from Γ, VASP relaxed twelve defect structures with PBEsol, and then, with r²SCAN, the best at each charge that the defect held. A relaxation stops, often at its first step in the second functional, once it is predicted to gain under 4 meV more in the first or 8 meV in the second, and that gain is counted. One that runs out of steps may have up to 50 meV left. The size correction (after Kumagai and Oba) uses a static permittivity of 8.6 to 9.2 by axis.", "VASP then ran DD-RSH-CAM on four of the defect's structures and on the perfect cell, with the atoms held. Those are the states that were stable in r²SCAN or might become so, and the hybrid hasn't tested any other charge. The valence-band top is the perfect cell's highest level, moved by r²SCAN's step from its k-point to the true top, and the gap of 3.3 eV is DD-RSH-CAM's by our DFT code. DD-RSH-CAM's share of exact exchange falls from 100% at short range to 18% at long range, which is the inverse of the crystal's electronic permittivity, and is half way between at 0.4 Å.", "Only the nearest neighbours are listed, so longer bonds may be left out.", "The remaining notes are on the crystal's structure and ground state.", "The gap in r²SCAN is typically 20 to 30% too narrow, by our tests."], "caution": "Some of these results are doubtful; see the notes after them.", "values": {"host_band_gap_eV": 3.33, "stable_charges": [1, -1], "further_charges_may_be_stable": true, "transition_levels": [{"charges": "+1/-1", "above_valence_band_eV": 3.28, "below_conduction_band_eV": 0.05}]}, "structure": {"cell": {"a": 6.866, "b": 7.988, "c": 6.5}, "sites": [["Cd", "4a", 0.0876, 0.1235, 0], ["Zn", "4a", 0.0781, 0.6261, -0.0003], ["S", "4a", 0.0678, 0.6115, 0.6402], ["S", "4a", 0.097, 0.1386, 0.6083]], "relaxed_in": "r²SCAN", "starting_structure": "a calculated one from the Alexandria database"}, "ground_state": {"method": "r²SCAN", "program": "our DFT code", "energy_above_hull_meV_per_atom": 6, "magnetic_order": "none"}, "notes_on_the_results": {"notes": ["As the Fermi level rises through the gap, the defect's charge goes from +1 to −1. (+1/−1) lies 3.28 eV above the valence-band top and 0.05 eV below the conduction-band bottom. It takes more than one electron at once, but there the charge 0 lies 0.01 eV higher by a hydrogen-like estimate, so near that a negative U isn't shown.", "Counting from the valence-band top, the study from r²SCAN's energies, in HSE06's gap of 2.7 eV, has (+1/0) at 2.45 eV. That puts (+1/0) 0.23 eV below HSE06's conduction-band bottom. That study's energy at a charge of 0 isn't plain r²SCAN's, whose self-interaction tends to spread a carrier. The trapped electron's energy is taken from its orbital, as calculated in the same structure without that carrier. Not all of that study's levels are settled.", "At a charge of +1, it has 4 S at 2.49 Å, where Cd had 4 S at 2.54 Å. At a charge of −1, it has 4 S at 2.80 to 3.03 Å and 1 Zn at 3.40 Å, where Cd had 4 S at 2.54 Å, and lies 0.6 Å off the site, and one S atom has moved 0.9 Å away from the defect's site.", "No starting structure put a second electron into the first one's distortion, so a state with two may lie lower than any here, which would deepen its level or add one.", "A charge of 0 came out stable in r²SCAN, and here its energy is only an estimate, so the level that skips it may be false.", "The level (+1/−1) lies so near the conduction-band bottom that the charge −1 may not be stable."]}, "run_times": {"this_property": ["Our DFT code, r²SCAN DFPT permittivity and Born charges with their ground state (16 atoms, 48 k-points, 150-point k-mesh for the density and further k-points of its own for the field's response): 89 s on 16 vCPUs (AMD EPYC).", "Our DFT code, RPA@r²SCAN dielectric matrix at one q-point with its ground state (16 atoms, 2 k-points, 1,487 empty bands, 150 eV screening cutoff): 37 s on 16 vCPUs (Intel Xeon).", "Our DFT code, DD-RSH-CAM single point (16 atoms, 36 k-points): 2.0 min on 16 vCPUs (AMD EPYC).", "Our DFT code, r²SCAN single point (16 atoms, 36 k-points): 22 s on 4 vCPUs (AMD EPYC).", "Our DFT code, HSE06 single point (16 atoms, 36 k-points): 91 s on 16 vCPUs (AMD EPYC).", "Our DFT code, r²SCAN single point with band energies (16 atoms, 54 k-points, bands at 4 k-points): 28 s on 4 vCPUs (AMD EPYC).", "Our DFT code, r²SCAN DFPT Γ-point phonons, permittivity and Born charges with their ground state (16 atoms, 48 k-points, 150-point k-mesh for the density and further k-points of its own for the field's response): 2.8 min on 16 vCPUs (AMD EPYC).", "pydefect, finite-size charge corrections, 19 runs: 2 s each on 4 vCPUs, summing to 38 s.", "Its runs, timed or not, include those on the perfect crystal, and the semilocal search for the defect's structures."]}}